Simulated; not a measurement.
{"step": "Co(tmeda)(C2H4)* → Co(C2H4)* + tmeda*", "abbreviations": {"tmeda": "tetramethylethylenediamine, C6H16N2"}, "face": "Co(0001)", "about": "Part of a network of reactions for the thermal atomic layer deposition of Co on itself. The slab was cut from the crystal at rev-vdW-DF2's lattice (a = 2.478, c = 4.003 Å), and is 6.0 Å thick, with its lowest 50% of atoms held. It's a magnet in rev-vdW-DF2, with up to 1.7 μB on an atom, and the learned potentials that proposed its structures take no spin. In rev-vdW-DF2's tests of this slab with Cl, CO and an adatom, a finer k-mesh than the energies' moved an energy of adsorption by up to 0.02 eV (1.2%), a wider cell (where the site was the same) by 0.01 eV (0.7%), and more held layers by 0.02 eV (0.9%), where the percentages are of those energies' mean size. r²SCAN+rVV10 makes the clean slab a stronger magnet than rev-vdW-DF2 does (1.80 μB an atom against 1.67), and can stand apart on it: counted from CH₄ and H₂, it puts a C atom 0.67 eV higher, against at most 0.13 on the pure metals without spin.", "method": "Plane-wave PAW DFT in our DFT code. rev-vdW-DF2 made the structures and vibrations, from starts that learned potentials proposed, and r²SCAN+rVV10, optB88-vdW and RPBE are single points on those structures. optB88-vdW is close kin to rev-vdW-DF2, so their agreement shows little, and RPBE has no dispersion, so it binds large fragments too weakly. A star marks what is adsorbed. Each fragment is alone in its cell on a clean face, where a film that grows is crowded and rough. Energies are electronic, with no zero-point energy unless they say so. The slab is Co100, with its lowest 50 atoms held, in a cell of 1.33 nm² by 25 Å, with a dipole correction. Its k-mesh is 2×2 shifted for structures and 2×2 shifted for energies, which are extrapolated from a Gaussian smearing of 0.2 eV. Each energy had a search for lower electronic states. rev-vdW-DF2's also tested for a magnet, and the other methods have spin only where it found one. Wavenumbers are with the slab held still, so by the reduced mass the stretch of a bond to one of its atoms is too low, by up to about half where that atom is much the lighter. Reactants and products are each at their lowest found, and apart, from runs that aren't among those timed here. Atoms count as bonded within 1.22 times the sum of their covalent radii plus 0.1 Å, and hollows of different stacking aren't told apart.", "search": "The learned potential PET-MAD began 32 scans, and refined the lowest, which it also tried at 24 other places. Another learned potential climbed from 32 copies of the lowest tops. DFT tried 2 of the lowest paths, and a lower one may exist. Moves between sites and conformers are taken to be faster than the step. One calculator jumped between all these structures, which is the likely cause of any warning on its trajectory's energy.", "known_errors": ["Against 15 barriers of small molecules on Ru, Rh, Ir and NiAl, derived from measurements (three are those of functionals that match molecular beams, one of them RPBE), the mean absolute error was 0.41 eV (46% of the mean size) in rev-vdW-DF2, 0.50 (55%) in r²SCAN+rVV10, 0.35 (39%) in optB88-vdW and 0.16 (18%) in RPBE. On average rev-vdW-DF2 put the 7 from the gas 0.56 eV (77%) too low, the 5 splittings on the surface 0.29 eV (31%) too low and the 3 recombinations 0.28 eV (22%) too high. In rev-vdW-DF2, 29 differences between them of over 0.2 eV (0.87 on average) were 58% off, and 86% had the right sign. So rev-vdW-DF2 missed our pass mark (0.2 eV and 25%, with differences under 50% off and 85% right in sign). RPBE met it. Trends between faces are barely tested. No measured case had a halogen, a precursor or a large ligand, or was on Mo or a silicide.", "In all 26 whole reactions that were checked against tabulated enthalpies (of metal halides, carbonyls and RuO₄), all four methods put the way from the gaseous precursor to the film too far uphill, by a mean 1.6 to 1.9 eV a molecule (47% to 57% of the mean size). Their spread doesn't show this error, and how it's shared among the steps is unknown.", "A random 162 steps were searched again on PET-MAD alone, about three times as hard and from another seed. In rev-vdW-DF2 its top was over 0.1 eV lower (about 14% of a typical barrier) in 24, and that much higher in 11. Only 10 of the lower ones were converged saddles that lead to the products, and those were at most 0.5 eV lower.", "As a test of the program alone, VASP made r²SCAN+rVV10 single points on the same structures for 1099 steps of smaller fragments without spin. Its barriers differed from our DFT code's by a mean 0.004 eV (0.6% of their mean size), and by at most 0.03."], "outcome": "The top is a saddle that was converged on DFT's forces, with a negative curvature along its mode. DFT relaxations from its two sides gave the structures before and after it. Those could stop at 0.05 eV/Å, so either may be a shelf and no true minimum.", "top_above_the_reactants_eV": {"rev-vdW-DF2": 1.17, "r²SCAN+rVV10": 1.2, "optB88-vdW": 1.16, "RPBE": 1.35, "range": "0.19 eV, 16% of their mean size (0.04 eV without RPBE)"}, "reaction_energy_eV": {"rev-vdW-DF2": 0.21, "r²SCAN+rVV10": 0.18, "optB88-vdW": 0.1, "RPBE": 0.15, "range": "0.11 eV, 69% of their mean size (0.11 eV without RPBE)", "signs": "agree"}, "rates": {"about": "By transition-state theory, at kT/h over the highest in free energy of the top and the two sides, with no tunnelling, diffusion or count of equivalent paths. Where two fragments meet, a constant is per site, and is to be multiplied by both coverages. The adsorbate's atoms vibrate harmonically on a rigid slab, with imaginary modes and those under 50 cm⁻¹ raised to that, which understates the entropy of what is loosely bound.", "°C": [200, 300, 400], "forward": {"rev-vdW-DF2_zero_point_change_to_the_top_eV": -0.1, "rev-vdW-DF2_prefactor_over_the_top_at_300_°C_per_s": "8.0e+12", "log10_rate_constant_per_s": {"rev-vdW-DF2": [1.5, 3.5, 5.0], "r²SCAN+rVV10": [1.2, 3.3, 4.7], "optB88-vdW": [1.6, 3.6, 5.0], "RPBE": [-0.4, 1.9, 3.6], "range": [2.0, 1.7, 1.4], "range_without_RPBE": [0.4, 0.3, 0.3]}}, "backward": {"rev-vdW-DF2_zero_point_change_to_the_top_eV": -0.11, "rev-vdW-DF2_prefactor_over_the_top_at_300_°C_per_s": "1.6e+12", "log10_rate_constant_per_s": {"rev-vdW-DF2": [3.1, 4.7, 5.8], "r²SCAN+rVV10": [2.4, 4.1, 5.3], "optB88-vdW": [2.1, 3.8, 5.1], "RPBE": [0.5, 2.6, 4.0], "range": [2.6, 2.1, 1.8], "range_without_RPBE": [1.0, 0.9, 0.7]}}}, "in_rev-vdW-DF2": {"apart": {"Co(tmeda)(C2H4)*": "Co to 3 Co; C to 3 Co; C to 1 Co", "Co(C2H4)*": "Co to 3 Co", "tmeda*": "N to 1 Co (×2)"}, "along_the_path": {"before": {"eV_against_the_top_on_the_structures_mesh": -1.11, "parting_Co1–N23_Å": 2.26, "bonded": "Co to 3 Co; C to 1 Co; C to 3 Co"}, "top": {"eV_against_the_top_on_the_structures_mesh": 0.0, "parting_Co1–N23_Å": 3.0, "bonded": "Co to 4 Co; C to 1 Co; C to 3 Co"}, "after": {"eV_against_the_top_on_the_structures_mesh": -0.06, "parting_Co1–N23_Å": 3.24, "bonded": "Co to 3 Co; C to 1 Co; C to 3 Co"}}, "at_the_top": {"bonds_to_the_slab_Å": {"Co1–Co(s)": [2.21, 2.22, 2.48, 2.78], "C2–Co(s)": [2.06], "C5–Co(s)": [2.12, 2.16, 2.21]}, "own_bonds_Å": {"Co1–C2": 2.05, "C2–H4": 1.14, "C2–C5": 1.48, "C8–N12": 1.47, "N12–C13": 1.47, "N12–C17": 1.48, "C17–C20": 1.53, "C20–N23": 1.47, "N23–C24": 1.47, "N23–C28": 1.47}, "bader_charge_e": -0.3, "bader_charges_e": {"Co1": 0.25, "C2": -0.25, "C5": -0.31, "C8": 0.3, "N12": -0.93, "C13": 0.3, "C17": 0.32, "C20": 0.33, "N23": -0.95, "C24": 0.31, "C28": 0.3}, "work_function_eV": {"clean": 5.22, "with_it": 3.64}, "d_band_centre_of_the_bonded_atoms_when_clean_eV": -1.39, "moment_of_the_cell_μB": {"clean": 165.6, "with_it": 166.05}, "largest_move_of_a_slab_atom_Å": 0.2, "wavenumbers_cm-1": "53i 53 58 65 71 86 104 119 139 147 154 169 216 242 245 268 276 297 317 320 330 334 345 406 409 414 455 459 566 604 690 765 784 896 901 925 937 989 1002 1009 1012 1048 1063 1065 1067 1086 1113 1128 1144 1146 1187 1213 1221 1272 1272 1313 1345 1349 1366 1374 1379 1395 1398 1400 1407 1412 1415 1421 1427 1428 1437 1439 1445 2507 2655 2711 2800 2820 2824 2826 2832 2836 2896 2916 2918 2926 2934 2954 2972 2980 2984 3006 3011", "structure_Å": "Co1 0.00 0.00 1.71; C2 1.61 -1.14 2.25; H3 2.51 -0.68 2.68; H4 0.77 -1.07 3.02; C5 1.75 -2.50 1.70; H6 2.70 -3.03 1.99; H7 0.88 -3.16 1.96; C8 0.91 3.02 3.16; H9 0.93 1.94 2.94; H10 1.69 3.49 2.54; H11 1.15 3.19 4.23; N12 -0.40 3.60 2.81; C13 -0.31 5.06 2.95; H14 0.49 5.45 2.29; H15 -0.06 5.35 4.00; H16 -1.26 5.53 2.67; C17 -1.45 3.16 3.76; H18 -1.19 3.58 4.76; H19 -2.38 3.65 3.45; C20 -1.66 1.67 3.98; H21 -0.69 1.14 4.01; H22 -2.10 1.56 4.99; N23 -2.53 0.96 3.02; C24 -2.60 -0.45 3.39; H25 -3.04 -0.58 4.41; H26 -1.60 -0.92 3.38; H27 -3.23 -1.00 2.66; C28 -3.88 1.51 3.05; H29 -4.30 1.49 4.08; H30 -4.54 0.91 2.40; H31 -3.91 2.54 2.67; Co(s) 1.69 -1.00 0.20; Co(s) 0.53 1.23 -0.05; Co(s) -0.84 -1.06 -0.04; Co(s) -1.99 1.13 0.13; Co(s) 2.97 -3.14 0.04; Co(s) 0.47 -3.18 0.04"}}, "notes": ["Whatever has over nine atoms other than H is in a wider cell than the rest. Each energy is taken against its own cell's clean slab."], "doubts": ["Some of these results are doubtful; see the notes after them."], "notes_on_the_results": {"doubts": ["Co(tmeda)(C2H4)* changes the cell's moment by +0.6 μB in rev-vdW-DF2, but by +2.7 in r²SCAN+rVV10, so their magnetic states may differ.", "The top changes the cell's moment by +0.5 μB in rev-vdW-DF2, but by +2.7 in r²SCAN+rVV10, so their magnetic states may differ."]}, "run_times": ["a search for a fragment's poses with the learned potential PET-MAD (131 atoms): 1,449 s on 16 vCPUs (AMD EPYC).", "a search for a step's saddles with the learned potential PET-MAD (131 atoms): 4,681 s on 16 vCPUs (Intel Xeon).", "rev-vdW-DF2 search for a saddle and its ends in our DFT code, with the learned potential PET-MAD choosing the steps (131 atoms): 5,526 s on 16 vCPUs (Intel Xeon).", "rev-vdW-DF2 relaxation of a slab in our DFT code (100 atoms): 225 s on 16 vCPUs (AMD EPYC).", "rev-vdW-DF2 single point on a slab in our DFT code, with a search for lower electronic states, 3 runs (100 to 131 atoms): 519 to 685 s each on 16 vCPUs (Intel Xeon).", "r²SCAN+rVV10 single point on a slab in our DFT code, with a search for lower electronic states, 2 runs (100 to 131 atoms): 836 to 1,468 s each on 16 vCPUs (Intel Xeon).", "optB88-vdW single point on a slab in our DFT code, with a search for lower electronic states, 2 runs (100 to 131 atoms): 289 to 373 s each on 16 vCPUs (AMD EPYC, Intel Xeon).", "RPBE single point on a slab in our DFT code, with a search for lower electronic states, 2 runs (100 to 131 atoms): 279 to 297 s each on 16 vCPUs (AMD EPYC).", "searches for saddles and their ends with a learned potential, and not DFT (131 atoms): 39 s on one shared H100.", "rev-vdW-DF2 force constants of an adsorbate by finite differences in our DFT code, 6 runs (131 atoms): 2,378 to 5,431 s each on 16 vCPUs (AMD EPYC, Intel Xeon)."]}